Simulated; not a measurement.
{"material": "amorphous La₅₄Zr₄₆ oxide", "family": "amorphous high-κ oxides", "design": {"base": "Zr", "second": "La", "second_percent": 54, "third": null, "third_percent": 0, "fourth": null, "fourth_percent": 0, "nitrogen": 0}, "nominal_atomic_percent": {"La": 19.78, "O": 63.37, "Zr": 16.85}, "method": "One cell of this glass, which learned potentials quenched from the melt and DFT then relaxed. One cell's values scatter about the glass's. Springs kept the hot anions from pairing. So fast a quench leaves more disorder than a real glass has, and the composition may really crystallise or unmix. VASP then calculated the cells in r²SCAN+rVV10 at one k-point, without spin. A cell counts as relaxed if no force is over 0.15 eV/Å. A learned potential proposes how the ions follow a strain or a field, and directions in which it slides are pinned. That can leave one cell's modulus a fifth too high. The moduli are Voigt's averages, an upper bound. Neighbours are counted within 1.32 times the cation's usual distance to its three nearest anions, and their means are over the cations. The mean bond length averages each kind of bond's median. The formation energy is from the elements' crystals and molecules, whose runs had their own cutoff and k-meshes, with no correction. The electrons' responses are plain r²SCAN's. The spectrum is of independent electrons on a finer mesh, with the empty bands raised by HSE06's shift. Tauc's line is fitted where α is 30,000 to 200,000 per cm, and no gap is given where it ends well below the cells' lowest transitions. The index is at 633 nm, from ε∞ in a finite field, with that spectrum's dispersion.", "check_against_measurements": {"summary": "Against measurements on dense films and bulk glasses of oxides and oxynitrides, this method's mean error, and its root-mean-square error in a change, were: density 1% low and 5% (45 cases); Young's modulus 18% low and 21% (29 cases); index 1% high and 3% (34 cases); dielectric constant κ 3% low and 37% (76 cases); Tauc gap 13% low and 23% (31 cases, and 1 with no value). Over amorphous materials of all sorts, they were 1% high and 2% for 50 bond lengths, and 1% high and 13% for 53 coordination numbers. No formation energy or thermal conductivity was compared.", "properties": {"density": {"bar": "met", "least_change_taken_as_resolved": "12%"}, "Young's modulus": {"bar": "missed, with an error in a change of 21% (23% among films), against a bar of 11% and 64% for predicting no change", "least_change_taken_as_resolved": "26%"}, "refractive index": {"bar": "missed, with an error in a change of 4.1% among films, against a bar of 3.5% and 19% for predicting no change", "least_change_taken_as_resolved": "7%"}, "dielectric constant κ": {"bar": "missed, with an error in a change of 37% (45% among films), against a bar of 15% and 90% for predicting no change", "least_change_taken_as_resolved": "57%"}, "Tauc gap": {"bar": "missed, with an error in a change of 23%, against a bar of 9% and 39% for predicting no change", "least_change_taken_as_resolved": "26%"}, "mean bond length": {"bar": "missed, with an error in a change of 2.7% among films, against a bar of 2% and 22% for predicting no change", "least_change_taken_as_resolved": "4%"}, "mean coordination number": {"bar": "missed, with an error in a change of 13% (15% among films), against a bar of 10% and 69% for predicting no change", "least_change_taken_as_resolved": "17%"}}}, "known_limit": "In the comparison with measurements, five of nine films with much La or Zr had a calculated κ of 1.6 to 1.8 times the measured one, though two of LaLuO₃ had a third too little. So a rise in κ that comes from adding either may not be real.", "atoms_in_the_cell": {"La": 20, "O": 64, "Zr": 17}, "density_g_per_cm3": 6.015, "youngs_modulus_gpa": 90.876, "mean_coordination": 6.757, "mean_bond_length_angstrom": 2.333, "formation_energy_ev_per_atom": -3.719, "static_dielectric_constant": 27.465, "refractive_index": 2.13, "tauc_gap_ev": 5.055, "bulk_modulus_gpa": 93.06, "shear_modulus_gpa": 33.979, "electronic_dielectric_constant": 4.391, "hse06_gap_between_levels_at_gamma_ev": 4.902, "failures": [], "structure_from_the_learned_potential": {"cubic_cell_side_angstrom": 11.412, "positions_angstrom": {"La": [[10.964, 0.733, 2.229], [1.416, 2.105, 10.641], [10.482, 8.159, 7.716], [2.143, 10.912, 6.73], [4.671, 7.417, 0.122], [5.55, 4.913, 5.472], [5.298, 4.845, 8.993], [9.438, 10.825, 5.479], [10.101, 11.034, 10.104], [0.64, 5.281, 5.913], [6.093, 9.22, 5.538], [10.785, 5.442, 1.727], [3.486, 10.721, 2.125], [9.498, 8.951, 2.195], [8.972, 4.647, 8.276], [7.128, 1.304, 8.216], [7.116, 0.479, 2.885], [5.214, 1.931, 11.157], [0.869, 8.343, 0.007], [3.174, 7.567, 7.423]], "O": [[8.738, 6.938, 9.114], [7.145, 2.322, 1.12], [6.981, 7.082, 4.768], [0.733, 5.954, 11.045], [1.056, 8.882, 6.293], [3.094, 0.575, 11.194], [2.533, 9.132, 3.63], [6.873, 5.082, 7.353], [6.387, 6.655, 10.05], [3.215, 9.208, 0.165], [5.015, 8.306, 2.589], [5.984, 2.594, 3.901], [3.123, 1.531, 5.737], [1.705, 6.755, 4.544], [5.627, 9.249, 10.152], [4.883, 3.663, 1.287], [7.238, 8.281, 0.922], [7.029, 0.456, 5.95], [10.202, 0.162, 7.706], [7.86, 9.858, 3.903], [9.894, 7.327, 0.391], [3.437, 6.388, 9.697], [10.1, 8.144, 5.035], [9.336, 2.381, 8.988], [8.942, 3.719, 2.198], [4.333, 7.202, 5.347], [0.334, 0.927, 5.668], [1.88, 0.871, 2.926], [8.062, 9.008, 7.066], [1.671, 1.309, 8.277], [0.179, 7.684, 2.409], [1.039, 6.486, 8.053], [3.241, 3.401, 9.534], [10.982, 10.263, 3.684], [6.803, 3.19, 9.779], [5.152, 0.514, 9.254], [7.794, 4.533, 4.413], [2.743, 3.842, 3.917], [11.304, 10.355, 0.688], [1.314, 3.196, 6.362], [3.456, 4.874, 7.18], [9.917, 3.195, 6.288], [0.473, 3.673, 8.874], [11.34, 9.188, 9.508], [10.446, 5.22, 4.155], [6.913, 5.65, 1.205], [10.448, 1.766, 0.068], [5.104, 2.599, 7.051], [8.282, 9.53, 9.846], [9.028, 4.671, 10.879], [8.567, 10.883, 1.23], [11.373, 2.871, 3.469], [9.169, 1.249, 3.888], [2.871, 9.649, 8.62], [5.578, 11.214, 0.882], [4.47, 10.757, 6.349], [9.898, 6.051, 6.684], [8.745, 6.815, 2.838], [1.807, 3.625, 0.903], [5.049, 11.296, 3.772], [3.036, 6.33, 1.763], [5.465, 8.034, 7.599], [7.75, 0.7, 10.431], [5.286, 5.551, 3.211]], "Zr": [[11.142, 2.003, 7.424], [3.452, 7.313, 3.592], [9.487, 3.269, 4.207], [7.084, 8.24, 8.708], [8.936, 6.46, 4.879], [6.776, 3.897, 2.425], [3.215, 4.355, 2.061], [5.122, 1.069, 5.435], [7.119, 10.256, 11.349], [3.043, 2.87, 7.475], [8.643, 2.643, 11.055], [1.662, 5.264, 9.515], [8.218, 6.546, 11.146], [6.681, 7.085, 2.715], [0.611, 8.549, 4.245], [3.949, 10.477, 10.006], [1.603, 2.172, 4.433]]}}, "structure_relaxed_by_dft": {"cubic_cell_side_angstrom": 11.39, "positions_angstrom": {"La": [[10.943, 0.729, 2.228], [1.421, 2.119, 10.66], [10.474, 8.136, 7.702], [2.108, 10.907, 6.754], [4.659, 7.393, 0.115], [5.531, 4.887, 5.455], [5.298, 4.859, 8.952], [9.418, 10.786, 5.473], [10.087, 11.016, 10.1], [0.644, 5.255, 5.897], [6.072, 9.194, 5.534], [10.823, 5.389, 1.685], [3.481, 10.708, 2.118], [9.489, 8.918, 2.193], [8.956, 4.64, 8.288], [7.177, 1.316, 8.197], [7.098, 0.445, 2.88], [5.218, 1.928, 11.108], [0.89, 8.336, 0.005], [3.15, 7.56, 7.366]], "O": [[8.735, 6.924, 9.114], [7.113, 2.296, 1.134], [6.959, 7.046, 4.752], [0.743, 5.95, 11.027], [1.025, 8.91, 6.275], [3.1, 0.593, 11.159], [2.527, 9.12, 3.599], [6.882, 5.076, 7.316], [6.392, 6.619, 10.045], [3.217, 9.197, 0.167], [5.01, 8.3, 2.581], [5.941, 2.586, 3.915], [3.116, 1.539, 5.741], [1.726, 6.762, 4.59], [5.624, 9.215, 10.123], [4.842, 3.626, 1.287], [7.239, 8.268, 0.908], [7.006, 0.424, 5.959], [10.138, 0.15, 7.686], [7.831, 9.8, 3.876], [9.905, 7.339, 0.38], [3.427, 6.392, 9.68], [10.078, 8.129, 5.006], [9.366, 2.372, 8.982], [8.936, 3.652, 2.136], [4.338, 7.196, 5.33], [0.329, 0.918, 5.668], [1.898, 0.894, 2.906], [8.045, 8.972, 7.036], [1.634, 1.321, 8.301], [0.207, 7.641, 2.409], [1.03, 6.486, 8.025], [3.231, 3.424, 9.526], [10.966, 10.243, 3.671], [6.837, 3.224, 9.765], [5.175, 0.495, 9.211], [7.767, 4.52, 4.329], [2.712, 3.864, 3.954], [11.352, 10.372, 0.682], [1.3, 3.175, 6.37], [3.426, 4.87, 7.157], [9.867, 3.181, 6.274], [0.455, 3.697, 8.845], [11.313, 9.177, 9.494], [10.421, 5.198, 4.138], [6.888, 5.636, 1.218], [10.448, 1.773, 0.079], [5.101, 2.615, 7.038], [8.257, 9.538, 9.787], [9.06, 4.677, 10.899], [8.574, 10.849, 1.204], [11.346, 2.868, 3.466], [9.128, 1.242, 3.887], [2.861, 9.623, 8.61], [5.565, 11.185, 0.866], [4.42, 10.711, 6.309], [9.872, 6.03, 6.67], [8.726, 6.794, 2.82], [1.728, 3.666, 0.961], [5.034, 11.279, 3.764], [3.017, 6.323, 1.752], [5.445, 7.975, 7.596], [7.741, 0.723, 10.433], [5.229, 5.542, 3.192]], "Zr": [[11.088, 2.01, 7.438], [3.454, 7.296, 3.575], [9.46, 3.257, 4.186], [7.077, 8.208, 8.68], [8.92, 6.45, 4.871], [6.74, 3.878, 2.418], [3.194, 4.352, 2.087], [5.11, 1.062, 5.434], [7.108, 10.242, 11.31], [3.038, 2.87, 7.468], [8.641, 2.661, 11.107], [1.659, 5.263, 9.488], [8.224, 6.544, 11.149], [6.668, 7.076, 2.71], [0.621, 8.542, 4.227], [3.949, 10.454, 9.985], [1.594, 2.16, 4.429]]}}, "run_times": ["melt and quench on the learned potential PET-MAD-S 1.6 (with VASP's single points, to correct its pressure), 6 runs (101 atoms): 4,371 to 7,516 s each on 4 vCPUs (AMD EPYC, Intel Xeon).", "r²SCAN+rVV10 relaxation in VASP, 6 runs (101 atoms): 406 to 1,103 s each on 16 vCPUs (AMD EPYC, Intel Xeon).", "r²SCAN response to a field in VASP, 4 runs (101 atoms): 2,086 to 3,832 s each on 16 vCPUs (AMD EPYC, Intel Xeon).", "r²SCAN+rVV10 force constants in VASP, 4 runs (101 atoms): 1,072 to 1,584 s each on 16 vCPUs (AMD EPYC, Intel Xeon).", "r²SCAN+rVV10 elastic constants in VASP, 6 runs (101 atoms): 1,488 to 2,418 s each on 16 vCPUs (AMD EPYC).", "HSE06 levels in VASP, 4 runs (101 atoms): 471 to 1,048 s each on 16 vCPUs (AMD EPYC, Intel Xeon).", "r²SCAN optical spectrum in VASP, 4 runs (101 atoms): 873 to 1,551 s each on 16 vCPUs (AMD EPYC, Intel Xeon).", "r²SCAN response to a field in VASP (again, by damped steps, as the Born charges had missed their sum rule) (101 atoms): 4,192 s on 16 vCPUs (AMD EPYC)."]}